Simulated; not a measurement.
{"formula": "Rb2ThCl8", "space_group": "C2/m", "property": "band gap", "method": {"name": "HSE06, without phonons or spin–orbit coupling, but for the values that name the coupling", "program": "dft"}, "notes": ["The change that spin–orbit coupling makes to the gap is from HSE06 made self-consistent with it.", "Coordinates of k are in the reciprocal axes of the conventional cell."], "caution": "The crystal's structure or ground state is in some doubt; see the notes after the results.", "structure": {"cell": {"a": 10.344, "b": 9.219, "c": 8.367, "beta": 112.86}, "sites": [["Rb", "4i", 0.2398, 0, 0.6218], ["Th", "2a", 0, 0, 0], ["Cl", "4i", 0.2634, 0, 1.0122], ["Cl", "4i", 0.4291, 0, 0.3733], ["Cl", "8j", 0.0706, 0.1938, 0.2618]], "relaxed_in": "r²SCAN+rVV10", "starting_structure": "a calculated one from the Alexandria database"}, "values": {"band_gap_eV": 4.35, "gap_type": "direct", "valence_top_at": "zone-boundary point k = (0, 0, 0.5)", "conduction_bottom_at": "zone-boundary point k = (0, 0, 0.5)", "least_direct_gap_eV": 4.35, "band_gap_with_spin_orbit_eV": 4.35, "least_direct_gap_with_spin_orbit_eV": 4.35}, "ground_state": {"method": "r²SCAN+rVV10", "program": "dft", "energy_above_hull_meV_per_atom": 73, "band_gap_eV": 3.2, "band_gap_with_spin_orbit_eV": 3.19, "magnetic_order": "none"}, "notes_on_the_results": {"notes": ["The remaining notes are on the crystal's structure and ground state.", "The crystal's relaxation moved far from the starting structure."], "on_the_method": {"known_error": "In our tests on ten ionic halides to which it gave 4 to 6 eV, HSE06 was 1.1 to 2.6 eV narrower than the measured band gap."}}, "run_times": {"this_property": ["HSE06 single point with band energies, 2 runs (11 atoms, 12 k-points): 7 s (bands at 1 k-point) and 16 s (bands at 3 k-points) on 16 vCPUs.", "HSE06+SOC single point with band energies (11 atoms, 12 k-points, bands at 1 k-point): 31 s on 16 vCPUs (AMD EPYC).", "Together these used 14 vCPU-minutes."]}}